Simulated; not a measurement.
{"formula": "LiNb3O8", "space_group": "Cm", "property": "band gap under pressure", "method": {"name": "r²SCAN, from cells of slightly less and more volume with the shape and atoms relaxed, at 0 K", "program": "dft", "known_error": "In our tests of r²SCAN on nine mostly stiff crystals without moments, the gap's dE/d ln V was on average 1.0 eV from the measured one and its dE/dP 7 meV per GPa, though a soft crystal's error per GPa can be many times that."}, "notes": ["The remaining notes are on the crystal's structure and ground state.", "The gap in r²SCAN is typically 20 to 30% too narrow, by our tests."], "values": {"gap_slope_with_pressure_meV_per_GPa": 21.4, "gap_slope_with_log_volume_eV": -2.58, "least_direct_gap_slope_with_log_volume_eV": -2.89, "hydrostatic_bulk_modulus_GPa": 120}, "structure": {"cell": {"a": 12.977, "b": 3.835, "c": 6.747, "beta": 107.84}, "sites": [["Li", "2a", 0, 0, 0], ["Nb", "2a", 0.0806, 0, 0.5609], ["Nb", "2a", 0.2819, 0, 0.0128], ["Nb", "2a", 0.3826, 0, 0.6104], ["O", "2a", 0.0473, 0, 0.2917], ["O", "2a", 0.1336, 0, 0.9101], ["O", "2a", 0.2365, 0, 0.6327], ["O", "2a", 0.3168, 0, 0.3038], ["O", "2a", 0.4239, 0, 0.9029], ["O", "2a", 0.5433, 0, 0.5917], ["O", "2a", 0.8038, 0, 0.9876], ["O", "2a", 0.9201, 0, 0.6017]], "relaxed_in": "r²SCAN", "starting_structure": "a calculated one from the Alexandria database"}, "ground_state": {"method": "r²SCAN", "program": "dft", "energy_above_hull_meV_per_atom": 63, "band_gap_eV": 2.78, "magnetic_order": "none"}, "notes_on_the_results": {"notes": ["With 2% less and more volume (steps of 0.02 in ln V), and the shape and atoms relaxed, the pressure changes by +2.51 and −2.30 GPa, which is a bulk modulus of 120 GPa. Each 1% of volume changes a by 0.35%, b by 0.18% and c by 0.45%, and the angles too.", "The r²SCAN gap changes by +54 meV when squeezed and by −50 meV when stretched, so dE/d ln V is −2.58 eV and dE/dP is 21.4 meV per GPa.", "The least direct gap changes by +60 meV when squeezed and by −56 meV when stretched, so its dE/d ln V is −2.89 eV and its dE/dP is 24.0 meV per GPa.", "The remaining notes are on the crystal's structure and ground state.", "The crystal lies 63 meV per atom above another structure of this formula, a measured one (COD 9015591) in space group P2_1/c."]}, "run_times": {"this_property": ["r²SCAN relaxation in a fixed cell, 7 runs (12 atoms, 240 k-points): from 16 s (3 steps) to 35 s (7 steps) on 16 vCPUs, summing to 2.9 min.", "r²SCAN single point with band energies, 3 runs (12 atoms, 72 k-points): from 17 s to 18 s (both of those: bands at 78 k-points) on 4 vCPUs (AMD EPYC), summing to 52 s.", "Together these used 49 vCPU-minutes."]}}